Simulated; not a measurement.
{"formula": "BaEr2S4", "space_group": "Pnma", "property": "elastic stiffness", "method": {"name": "r²SCAN, from the stresses under strains of about 1% with the atoms relaxed, at 0 K", "program": "our DFT code", "known_error": "In our tests of r²SCAN on semiconductors and insulators without moments, the bulk modulus was typically 6% from the measured one (167 crystals), and the shear modulus 4%, mostly too high (57)."}, "notes": ["The constants are the independent ones, in Voigt's notation, with x along a and y in the plane of a and b.", "The first three moduli are a polycrystal's, as Hill's means of Reuss's and Voigt's bounds, and they give the sound speeds and the Debye temperature. The hydrostatic bulk modulus is a single crystal's, in the limit of zero pressure. The minimum conductivity is Cahill's estimate of what vibrations alone would carry in the same solid fully disordered, at high temperature, and isn't the crystal's.", "An elastically stable crystal can still have unstable vibrations.", "With 4f held in the core, any softening from those electrons' order or their response to a strain is left out. In our tests on 19 such crystals of trivalent lanthanides, eight of them elements, the bulk modulus was typically 4% from the measured one.", "The remaining notes are on the crystal's structure and ground state.", "Er is calculated as trivalent, with its 4f electrons held in the core, so their moment and levels are left out. Its PAW file is pslibrary's, regenerated with an added f projector that was set by agreement with VASP.", "The gap in r²SCAN is usually too narrow, but the 4f levels that are left out, above all Pr's and Tb's, can really lie inside a wide gap, and make the real one narrower still."], "values": {"bulk_modulus_GPa": 67.3, "shear_modulus_GPa": 37.0, "young_modulus_GPa": 93.8, "poisson_ratio": 0.27, "elastically_stable": true, "elastic_constants_GPa": {"C11": 106, "C12": 36.5, "C13": 42.3, "C22": 127, "C23": 49.1, "C33": 119, "C44": 43.0, "C55": 31.7, "C66": 36.5}, "density_g_per_cm3": 5.65, "hydrostatic_bulk_modulus_GPa": 66.9, "bulk_modulus_bounds_GPa": [66.9, 67.6], "shear_modulus_bounds_GPa": [36.7, 37.2], "universal_anisotropy_index": 0.08, "bulk_over_shear_modulus": 1.82, "young_moduli_along_x_y_z_GPa": [88.0, 103, 91.9], "linear_compressibilities_along_x_y_z_per_TPa": [6.14, 4.39, 4.4], "longitudinal_sound_speed_km_per_s": 4.54, "transverse_sound_speed_km_per_s": 2.56, "mean_sound_speed_km_per_s": 2.85, "debye_temperature_K": 289, "minimum_lattice_thermal_conductivity_W_per_m_K": 0.63}, "structure": {"cell": {"a": 12.227, "b": 4.001, "c": 14.422}, "sites": [["Ba", "4c", 0.2416, 0.25, 0.1624], ["Er", "4c", 0.0656, 0.25, 0.3913], ["Er", "4c", 0.0792, 0.25, 0.8988], ["S", "4c", 0.0816, 0.25, 0.5763], ["S", "4c", 0.2934, 0.25, 0.8396], ["S", "4c", 0.3774, 0.25, 0.5235], ["S", "4c", 0.4765, 0.25, 0.2832]], "relaxed_in": "r²SCAN", "starting_structure": "a measured one from the Crystallography Open Database"}, "ground_state": {"method": "r²SCAN", "program": "our DFT code", "energy_above_hull_meV_per_atom": 0, "magnetic_order_without_4f_moments": "none"}, "run_times": {"this_property": ["Our DFT code, r²SCAN relaxation in a fixed cell for the elastic constants, 7 runs (28 atoms, 24 k-points): from 24 s (3 steps) to 74 s (5 steps) on 16 vCPUs (Intel Xeon), summing to 5.0 min."]}}